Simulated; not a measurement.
{"what": "The passage of one Sr atom through monolayer 1H-WS₂ with two neighbouring S vacancies in the upper face.", "series": ["Metals through monolayer 1H-WS₂ with two neighbouring S vacancies in the upper face (the metal changes)", "Sr through openings in monolayer 1H-WS₂ (the opening changes)"], "method": "Plane-wave PAW DFT in our DFT code, with a smooth cutoff about 330 eV, Gaussian smearing of 0.01 eV, a dipole correction and a search for lower electronic states at each minimum and top. Structures, and every value that names no other method, are from r²SCAN+rVV10 on Γ alone, at its own lattice constant. The values of HSE06+rVV10, rev-vdW-DF2, RPBE are single points at those structures, and not their own minima or saddles. HSE06's rVV10 has our DFT code's own fitted damping. RPBE has no dispersion. VASP 6.6.1 repeated r²SCAN+rVV10's single points with its own PAW datasets, at 600 eV. Each value under energies includes the change that r²SCAN+rVV10 gave on a Γ-centred 3×3 k-mesh. The periodic cell is neutral, with one guest, and the sheet free-standing, with no substrate, metal film or field. Energies are static, with no zero-point or thermal terms, and with collinear spin and no spin–orbit coupling.", "search": "The learned potential PET-MAD-S 1.6 proposed the structures: it dropped the atom on up to ten spots of each face (or of one, where they're alike) and put it at 16 random places in the sheet, all within 2.3 Å of the defect's middle, and relaxed 14 ways through, of which 3 had their minima relaxed in DFT. The minima and tops given here were then relaxed in r²SCAN+rVV10, with every atom free and the cell fixed, the tops by a climbing elastic band. The atom was also dropped into the widest channel in r²SCAN+rVV10 itself. The path is the lowest over all those hops, which may be joined through copies by symmetry. Hops that looked far lower than the highest weren't climbed. No path was tried on which the atom stays behind in place of one of the sheet's, so a lower route may exist. Bands were split at their relaxed dips, which then count as stops.", "lab_check": "The barriers are unchecked, as we found no measured one for a metal's passage through a known opening. Against related measurements, mostly on supported sheets or bulk crystals, r²SCAN+rVV10 missed two of our marks. Taking a top under the free atom's energy plus 0.3 eV as passable, it gave 4 of 5 reported outcomes (3 of them inferred with DFT's help), but not the only one that was blocked, Au at bilayer silica. For K on graphene it gave a binding 46% (0.46 eV) stronger, and a height just over 7% lower, than those on graphite, against marks of 25% and 7%. It met our marks on 6 bond lengths in graphene's holes (1.2% off on average; 4 are EXAFS fits of N-doped carbon powders) and on adatoms' sites and magnetism (5 of 6 right, but not Co's site).", "known_errors": "The search can miss a lower path or minimum. A second one, with other random starts and twice the effort, moved 5 of 58 random cases' barriers by over 0.1 eV: one down by 0.4 eV (53%), and four up by 8 to 14%. Another learned potential led DFT to a barrier over 0.1 eV lower in 2 of 27 (by 4 to 5%), and to such a deeper minimum in 1 of 28 (by 7% of its binding). Cells about twice as large moved 10 barriers by 0.05 eV on average (1.5% of their mean, but 45% of the smallest), and their binding energies by up to 7%, though the cases that depend most on the k-mesh weren't among them. In 4 cases VASP, on the same structures, differed by up to 0.02 eV in the barrier (at most 8%) and up to 0.13 eV in the binding energy (29% of that one).", "definitions": "A minimum counts if the guest has pulled none of the sheet's atoms from its place and lies within 3.1 Å of the defect's axis, or else only where no other was found. A landing is the lowest such one that an atom dropped from that side relaxed into, which can lie within the sheet, or at which the proposed paths stopped at over 2.1 Å from the middle on that side, if the way from there has the same top. A barrier is the path's top over that landing, so it leaves out the energy to get away again afterwards. The binding energy is the free atom's and the empty sheet's, less that of the deepest minimum that counts, which needn't lie on the path. A height is over the sheet's middle plane, as that lies about the atom. The solid metal is fcc Sr. A stop at which one of the sheet's atoms has crossed to the other face is no landing.", "empty_sheet": {"cell": "W27S52", "unstrained_lattice_constant_A": 3.17, "faces_are_alike": false, "widest_straight_channel_radius_to_the_nuclei_A": 1.66, "cell_moment_muB": {"r²SCAN+rVV10": 0.0, "HSE06+rVV10": 0.0, "rev-vdW-DF2": 0.0, "RPBE": 0.0, "r²SCAN+rVV10 in VASP": 0.0}, "highest_filled_and_lowest_empty_level_from_the_upper_vacuum_eV": {"r²SCAN+rVV10": [-5.89, -4.6], "HSE06+rVV10": [-6.15, -4.44]}, "about": "This is the lowest form that was found from starts near the plain cut. One whose atoms have hopped to other sites could be lower.", "largest_move_as_the_opening_relaxed_A": 0.27}, "free_atom_moment_muB": {"r²SCAN+rVV10": 0.0, "HSE06+rVV10": 0.0, "rev-vdW-DF2": 0.0, "RPBE": 0.0, "r²SCAN+rVV10 in VASP": 0.0}, "outcome": "On the way from below the atom meets a trap, out of which it has to climb about 9.2 eV in r²SCAN+rVV10, more than the barrier from that side.", "energies": {"barrier_from_above_eV": {"r²SCAN+rVV10": 9.01, "HSE06+rVV10": 8.78, "rev-vdW-DF2": 8.98, "RPBE": 9.39, "r²SCAN+rVV10 in VASP": 9.04}, "barrier_from_below_eV": {"r²SCAN+rVV10": 7.91, "HSE06+rVV10": 7.64, "rev-vdW-DF2": 7.9, "RPBE": 8.31, "r²SCAN+rVV10 in VASP": 7.94}, "binding_energy_eV": {"r²SCAN+rVV10": 4.11, "HSE06+rVV10": 4.03, "rev-vdW-DF2": 3.56, "RPBE": 2.94, "r²SCAN+rVV10 in VASP": 4.1}, "top_over_the_free_atom_eV": {"r²SCAN+rVV10": 5.16, "HSE06+rVV10": 5.02, "rev-vdW-DF2": 5.64, "RPBE": 6.66, "r²SCAN+rVV10 in VASP": 5.2}, "top_over_the_deepest_minimum_eV": {"r²SCAN+rVV10": 9.27, "HSE06+rVV10": 9.05, "rev-vdW-DF2": 9.2, "RPBE": 9.6, "r²SCAN+rVV10 in VASP": 9.3}, "deepest_minimum_over_the_solid_metal_eV": {"r²SCAN+rVV10": -2.13}, "top_over_the_solid_metal_eV": {"r²SCAN+rVV10": 7.14}, "deepest_minimum_over_an_adatom_on_the_perfect_sheet_eV": {"r²SCAN+rVV10": -2.85, "HSE06+rVV10": -2.98, "rev-vdW-DF2": -2.7, "RPBE": -2.7}, "top_over_an_adatom_on_the_perfect_sheet_eV": {"r²SCAN+rVV10": 6.42, "HSE06+rVV10": 6.07, "rev-vdW-DF2": 6.5, "RPBE": 6.89}}, "agreement": {"barrier_from_above": "The 4 functionals span 0.61 eV (7% of r²SCAN+rVV10's value), and agree on the sign.", "binding_energy": "The 4 functionals span 1.17 eV (28% of r²SCAN+rVV10's value), and agree on the sign.", "top_over_the_free_atom": "The 4 functionals span 1.64 eV (32% of r²SCAN+rVV10's value), and agree on the sign."}, "rates": {"about": "log₁₀ of the passages a second of an atom at the upper landing, by Arrhenius's law with an assumed, and not calculated, attempt frequency of 10¹³ per second. It leaves out getting away on the far side, and the atom's leaving by easier ways.", "at_100_C": {"r²SCAN+rVV10": -108.7, "HSE06+rVV10": -105.6, "rev-vdW-DF2": -108.3, "RPBE": -113.8, "spread_in_decades": 8.2}, "at_400_C": {"r²SCAN+rVV10": -54.5, "HSE06+rVV10": -52.7, "rev-vdW-DF2": -54.2, "RPBE": -57.3, "spread_in_decades": 4.6}}, "landing_from_above": {"height_A": 2.79, "nearest_neighbours_A": {"S": [3.03, 3.05], "W": [3.25, 3.33, 3.41]}, "guest_hirshfeld_moment_muB": 0.0, "guest_bader_charge_e": 1.5, "largest_move_of_a_sheet_atom_A": 0.16, "cell_moment_muB": {"r²SCAN+rVV10": 0.0, "HSE06+rVV10": 0.0, "rev-vdW-DF2": 0.0, "RPBE": 0.0, "r²SCAN+rVV10 in VASP": 0.0}, "highest_filled_and_lowest_empty_level_from_the_upper_vacuum_eV": {"r²SCAN+rVV10": [-4.34, -3.76], "HSE06+rVV10": [-4.59, -3.6]}}, "landing_from_below": {"height_A": -3.51, "nearest_neighbours_A": {"S": [2.72, 2.72, 2.73]}, "guest_hirshfeld_moment_muB": 0.0, "guest_bader_charge_e": 1.55, "largest_move_of_a_sheet_atom_A": 0.19, "cell_moment_muB": {"r²SCAN+rVV10": 0.0, "HSE06+rVV10": 0.0, "rev-vdW-DF2": 0.0, "RPBE": 0.0, "r²SCAN+rVV10 in VASP": 0.0}, "highest_filled_and_lowest_empty_level_from_the_upper_vacuum_eV": {"r²SCAN+rVV10": [-5.01, -4.36], "HSE06+rVV10": [-5.24, -4.2]}}, "deepest_minimum": {"height_A": -2.74, "nearest_neighbours_A": {"S": [3.05, 3.11], "W": [3.29, 3.3, 3.37]}, "guest_hirshfeld_moment_muB": 0.0, "guest_bader_charge_e": 1.51, "largest_move_of_a_sheet_atom_A": 3.4, "cell_moment_muB": {"r²SCAN+rVV10": 0.0, "HSE06+rVV10": 0.0, "rev-vdW-DF2": 0.0, "RPBE": 0.0, "r²SCAN+rVV10 in VASP": 0.0}, "highest_filled_and_lowest_empty_level_from_the_upper_vacuum_eV": {"r²SCAN+rVV10": [-5.22, -4.57], "HSE06+rVV10": [-5.46, -4.41]}}, "top_of_the_path": {"height_A": 0.58, "nearest_neighbours_A": {"S": [2.58, 2.82, 3.0, 3.19], "W": [2.61, 2.88, 2.89, 3.29, 3.61]}, "guest_hirshfeld_moment_muB": 0.04, "guest_bader_charge_e": 1.24, "sheet_bonds_opened": ["S–W from 2.39 to 5.10 Å"], "sheet_bonds_made": ["S–W from 4.10 to 2.50 Å", "S–W from 4.02 to 2.50 Å"], "largest_move_of_a_sheet_atom_A": 4.09, "cell_moment_muB": {"r²SCAN+rVV10": 0.0, "HSE06+rVV10": 0.0, "rev-vdW-DF2": 0.0, "RPBE": 0.0, "r²SCAN+rVV10 in VASP": 0.0}, "highest_filled_and_lowest_empty_level_from_the_upper_vacuum_eV": {"r²SCAN+rVV10": [-5.2, -4.73], "HSE06+rVV10": [-5.48, -4.61]}, "energy_of_bending_the_sheet_alone_eV": 7.65}, "path": {"about": "From above to below, in r²SCAN+rVV10, without the finer mesh. Energies count from the landing from above, and the images' include the smearing's entropy.", "steps": [{"minimum_eV": 0.0, "height_A": 2.79, "nearest_neighbours_A": {"S": [3.03, 3.05], "W": [3.25, 3.33, 3.41]}}, {"hop": "not climbed, as it looked far lower than the highest"}, {"minimum_eV": 1.1, "height_A": 3.57, "nearest_neighbours_A": {"S": [2.75, 2.79, 2.79], "W": [3.55]}}, {"hop": "not climbed, as it looked far lower than the highest"}, {"minimum_eV": 0.04, "height_A": 2.81, "nearest_neighbours_A": {"S": [3.17, 3.17], "W": [3.27, 3.31, 3.31]}}, {"hop": "climbed", "top_eV": 8.95, "images_height_A": [2.82, 3.05, 2.9, 1.96, 0.58, -0.67, -1.92, -2.42, -2.74], "images_eV": [0.04, 2.34, 3.53, 6.99, 8.95, 7.71, 5.23, 1.94, -0.26], "images_cell_moment_muB": [0.0, 0.0, 0.0, 0.0, 0.0, 0.0, 0.0, 0.0, 0.0]}, {"minimum_eV": -0.26, "height_A": -2.74, "nearest_neighbours_A": {"S": [3.05, 3.11], "W": [3.29, 3.3, 3.37]}}, {"hop": "not climbed, as it looked far lower than the highest"}, {"minimum_eV": 1.11, "height_A": -3.51, "nearest_neighbours_A": {"S": [2.72, 2.72, 2.73]}}], "crosses_this_far_from_the_axis_A": 2.3, "higher_paths_tops_eV": [9.11, 9.17]}, "structures": {"about": "Cartesian positions in Å, from r²SCAN+rVV10, of the guest and of 24 of the sheet's atoms about its way.", "cell": [[14.265, 8.236, 0.0], [-14.265, 8.236, 0.0], [0.0, 0.0, 17.0]], "empty": ["W 3.93 -3.19 -0.03", "W 2.26 -0.50 -0.12", "S 3.82 -1.36 1.51", "S 3.96 -1.36 -1.60", "S -3.84 1.38 1.53", "S -3.96 1.39 -1.59", "W -0.72 -0.42 -0.20", "S 0.77 -1.39 -1.75", "W -2.30 2.25 -0.09", "S -0.82 1.36 -1.75", "W 0.70 2.21 -0.12", "S 2.15 1.24 1.50", "S 2.37 1.37 -1.62", "W 3.91 2.26 0.03", "W -0.78 -5.93 0.02", "W -2.32 -3.15 -0.02", "S -0.73 -4.01 1.53", "S -0.77 -4.12 -1.59", "W 0.80 -3.12 -0.10", "S 2.33 -4.03 1.52", "S 2.36 -4.13 -1.60", "W -3.89 -0.43 -0.02", "S -2.17 -1.25 1.49", "S -2.35 -1.36 -1.65"], "landing_from_above": ["Sr 0.98 -1.29 2.60", "W 3.93 -3.18 -0.05", "W 2.31 -0.38 -0.22", "S 3.81 -1.33 1.47", "S 4.00 -1.37 -1.63", "S -3.84 1.36 1.55", "S -3.95 1.38 -1.57", "W -0.77 -0.50 -0.22", "S 0.80 -1.37 -1.79", "W -2.29 2.20 -0.08", "S -0.78 1.35 -1.75", "W 0.77 2.20 -0.15", "S 2.20 1.27 1.52", "S 2.41 1.45 -1.68", "W 3.93 2.28 0.02", "W -0.79 -5.93 0.02", "W -2.35 -3.17 -0.03", "S -0.76 -4.01 1.54", "S -0.82 -4.16 -1.62", "W 0.71 -3.13 -0.16", "S 2.28 -4.00 1.50", "S 2.37 -4.13 -1.61", "W -3.89 -0.45 -0.01", "S -2.17 -1.28 1.52", "S -2.39 -1.38 -1.67"], "landing_from_below": ["Sr 0.85 0.49 -3.65", "W 3.92 -3.18 -0.03", "W 2.30 -0.38 -0.22", "S 3.79 -1.31 1.45", "S 3.99 -1.37 -1.63", "S -3.86 1.35 1.56", "S -3.99 1.38 -1.58", "W -0.80 -0.46 -0.18", "S 0.77 -1.43 -1.73", "W -2.35 2.21 -0.09", "S -0.86 1.38 -1.73", "W 0.82 2.18 -0.22", "S 2.23 1.29 1.49", "S 2.52 1.45 -1.71", "W 3.97 2.29 -0.01", "W -0.79 -5.94 0.04", "W -2.34 -3.17 -0.01", "S -0.76 -4.02 1.56", "S -0.80 -4.15 -1.58", "W 0.74 -3.14 -0.09", "S 2.30 -4.02 1.53", "S 2.35 -4.14 -1.58", "W -3.92 -0.45 -0.01", "S -2.20 -1.27 1.52", "S -2.38 -1.38 -1.65"], "deepest_minimum": ["Sr 0.80 -1.18 -2.73", "W 3.95 -3.17 0.02", "W 2.36 -0.46 0.09", "S 3.98 -1.35 1.60", "S 3.89 -1.37 -1.54", "S -3.87 1.36 1.47", "S -3.94 1.37 -1.65", "W -0.83 -0.47 0.03", "S 0.73 -1.25 1.65", "W -2.29 2.19 -0.12", "S -0.74 1.23 -1.69", "W 0.77 2.20 -0.11", "S 2.30 1.42 1.56", "S 2.36 1.27 -1.61", "W 3.95 2.27 -0.04", "W -0.78 -5.91 -0.03", "W -2.38 -3.18 0.02", "S -0.79 -4.10 1.59", "S -0.76 -3.99 -1.55", "W 0.74 -3.05 0.08", "S 2.34 -4.08 1.57", "S 2.31 -3.97 -1.54", "W -3.94 -0.46 -0.08", "S -2.40 -1.29 1.57", "S -2.28 -1.41 -1.60"], "top_of_the_path": ["Sr 0.55 -2.26 0.66", "W 3.99 -3.18 0.05", "W 2.41 -0.09 0.23", "S 3.92 -1.32 1.66", "S 3.74 -1.31 -1.43", "S -3.83 1.38 1.49", "S -3.90 1.35 -1.67", "W -0.88 0.23 0.36", "S 0.61 -0.16 2.15", "W -2.34 2.33 -0.16", "S -0.72 1.43 -1.66", "W 0.80 2.41 -0.11", "S 2.42 1.77 1.61", "S 2.37 1.45 -1.59", "W 3.97 2.41 -0.07", "W -1.22 -6.19 -0.06", "W -2.53 -3.27 0.05", "S -1.04 -4.39 1.60", "S -0.95 -4.20 -1.55", "W 0.78 -4.77 -0.02", "S 2.53 -4.31 1.60", "S 2.50 -4.20 -1.56", "W -3.86 -0.45 -0.03", "S -2.34 -1.34 1.66", "S -1.98 -1.31 -1.31"]}, "run_times": ["relaxation with r²SCAN+rVV10 in our DFT code (3 atoms): 5 s on 8 vCPUs (AMD EPYC).", "starting structures, relaxed by the learned potential PET-MAD-S 1.6 (79 atoms): 59 s on 4 vCPUs (AMD EPYC).", "r²SCAN+rVV10 relaxations in our DFT code, with searches for lower electronic states, 33 runs (79 to 80 atoms): 67 to 432 s each on 16 vCPUs (AMD EPYC, AMD EPYC 9755, Intel Xeon).", "a search for resting places and paths, by the learned potential PET-MAD-S 1.6 (80 atoms): 1,588 s on 8 vCPUs (AMD EPYC).", "r²SCAN+rVV10 climbing elastic band in our DFT code, with a search for lower electronic states at its top, 7 runs (80 atoms): 582 to 3,547 s each on 16 vCPUs (AMD EPYC 9755, Intel Xeon).", "single points in our DFT code, with searches for lower electronic states, by r²SCAN+rVV10, rev-vdW-DF2, RPBE, 6 runs (1 to 80 atoms): 48 to 1,444 s each on 16 vCPUs (AMD EPYC, AMD EPYC 9755, Intel Xeon Platinum 8259CL).", "HSE06+rVV10 single point in our DFT code, started from r²SCAN+rVV10's, with searches for lower electronic states, 4 runs (80 atoms): 32 to 46 s each on one H100.", "single points in our DFT code, with searches for lower electronic states, by r²SCAN+rVV10 (79 atoms): 199 s on 16 vCPUs (Intel Xeon 6975P-C).", "HSE06+rVV10 single point in our DFT code, started from r²SCAN+rVV10's, with searches for lower electronic states, 2 runs (1 to 79 atoms): 14 to 23 s each on one H200.", "r²SCAN+rVV10 relaxation of the solid metal in our DFT code (1 atoms): 120 s on 8 vCPUs (AMD EPYC)."]}